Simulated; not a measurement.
{"property": "core-level binding energies and their shifts (XPS)", "molecule": "[AlMe2Cl]2", "molecule_name": "chlorodimethylaluminium dimer", "structure_from": "One conformer of a single free molecule, which r²SCAN+rVV10 in our DFT code relaxed from the learned potential OrbMol's. Some such vapours are largely dimers, and some of these compounds may never have been made.", "definition": "A binding energy is the energy that takes one electron out of that atom's core shell, with the other electrons relaxed and the nuclei held, as in the main line of an X-ray photoelectron spectrum (XPS). It counts from the vacuum level. A shift is this line less the other, so that a positive one is a higher binding energy. Its initial-state part is the change in the depth of the shell's Kohn–Sham level without a hole, and its final-state part is the rest, which is negative where the hole is better screened. Satellites, multiplets and vibrations are left out.", "method": "Plane-wave PAW DFT in VASP 6.6.1, in r²SCAN, HSE06, RPBE and PBEsol, all on that one structure, with a cutoff of 450 eV, real-space projectors, Gaussian smearing of 0.05 eV and a cube 18 Å wide, with the Coulomb kernel cut off. The PAW files are Al_GW, C, H and Cl_GW. Each energy is the difference of two self-consistent total energies, with and without the hole (ΔSCF). The hole is spherical and has no spin, and the rest of the core is frozen. The runs have no spin. The electron leaves the molecule. With a hole the bands' fillings are held, with few or no empty bands, so VASP's warnings of too few bands and of their order are expected. The energy is minimised until a step gains under 3 meV, or for at most 40 steps (twice, if those still gain over 30), in PBEsol from the ground state's orbitals, and then in each other functional from the last one's. That aims at the state which grows out of the ground state, though where the hole pulls an empty level down, electrons can drift into it. Charges are Bader's, from critic2, and count the hole's own. They're only a rough guide to a shift, since a hole makes its atom's basin swell, and the border between two atoms of one element moves easily.", "scale": "The calculation gives only differences, so each functional is made to match one measured line of each element, which no shift depends on: Al 2p3/2 at 72.7 eV from the Fermi level in aluminium (as given by Preobrajenski et al., 2021), with HSE06 made to match r²SCAN on AlCl3 gas instead; C 1s at 290.84 eV in CH4 gas (as given by Wang and Chong, 2025); Cl 2p3/2 at 207.39 eV in HCl gas (as given by Beach, 1985). ", "known_errors": "Our lab check was on free molecules. r²SCAN missed 90 measured shifts between two gases or two atoms of one by 0.14 eV on average, or 7% of their mean size (HSE06 by 0.16 eV, RPBE by 0.21 eV and PBEsol by 0.17 eV), and by 0.8 at most, and had the right sign in 86 of the 86 of 0.2 eV or more. That met our own marks. It didn't cover all of this molecule's elements. The scale of Al is set in a metallic crystal, and carries over to other materials less well. On such scales r²SCAN's binding energies of gases were off from measurements by -0.1 to +0.1 eV for Sn, -1.2 to -0.3 eV for Ti, -1.1 to -0.3 eV for Cr, +0.3 to +0.4 eV for Fe and +0.2 to +0.9 eV for Co (at most 0.3%), and no other element was tested. A distance between such a line and another element's has that error too, and shifts between like compounds should be surer. On the molecules by which we chose the PAW files, r²SCAN's shifts differed on average from those of all-electron PySCF, whose whole core relaxes, by 0.15 eV for Al (6%; 6 molecules; 0.09 eV in the final-state part alone), 0.05 eV for C (1%; 10 molecules; 0.03 eV in the final-state part alone) and 0.09 eV for Cl (3%; 7 molecules; 0.03 eV in the final-state part alone). A line also depends on its structure: bonds 0.02 Å shorter moved one molecule's Hf 4f by 0.22 eV.", "lines": [{"line": "Al 2p3/2", "atom": "Al1", "which_is": "Al bonded to 2 C and 2 Cl", "atoms_like_it_with_itself": 2, "bond_lengths_ang": {"C": [1.94, 1.94], "Cl": [2.31, 2.31]}, "binding_energy_eV": {"r²SCAN": 80.08, "HSE06": 80.03, "RPBE": 79.93, "PBEsol": 79.93}, "shifts": [{"from": "free AlCl3's Al bonded to 3 Cl", "eV": {"r²SCAN": -2.56, "HSE06": -2.61, "RPBE": -2.46, "PBEsol": -2.47}, "initial-state_part_in_r²SCAN_eV": -2.33, "final-state_part_in_r²SCAN_eV": -0.23}], "in_r²SCAN": {"bader_charge_without_and_with_the_hole_e": [2.29, 2.33]}}, {"line": "C 1s", "atom": "C2", "which_is": "C bonded to 3 H and Al", "atoms_like_it_with_itself": 4, "bond_lengths_ang": {"H": [1.09, 1.09, 1.09], "Al": [1.94]}, "binding_energy_eV": {"r²SCAN": 289.53, "HSE06": 289.56, "RPBE": 289.5, "PBEsol": 289.6}, "shifts": [{"from": "free CH4's C bonded to 4 H", "eV": {"r²SCAN": -1.31, "HSE06": -1.28, "RPBE": -1.34, "PBEsol": -1.24}, "initial-state_part_in_r²SCAN_eV": -0.31, "final-state_part_in_r²SCAN_eV": -1.0}], "in_r²SCAN": {"bader_charge_without_and_with_the_hole_e": [-0.76, -1.38]}}, {"line": "Cl 2p3/2", "atom": "Cl3", "which_is": "Cl bonded to 2 Al", "atoms_like_it_with_itself": 2, "bond_lengths_ang": {"Al": [2.31, 2.31]}, "binding_energy_eV": {"r²SCAN": 206.1, "HSE06": 206.06, "RPBE": 205.96, "PBEsol": 206.03}, "shifts": [{"from": "free HCl's Cl bonded to H", "eV": {"r²SCAN": -1.29, "HSE06": -1.33, "RPBE": -1.43, "PBEsol": -1.36}, "initial-state_part_in_r²SCAN_eV": 0.08, "final-state_part_in_r²SCAN_eV": -1.37}], "in_r²SCAN": {"bader_charge_without_and_with_the_hole_e": [-0.85, -0.05]}}], "agreement_of_the_functionals": {"shifts_whose_sign_they_agree_on": 3, "shifts_whose_sign_they_disagree_on": 0, "their_mean_span": "0.13 eV, or 8% of the shifts' mean size"}, "structure": {"about": "In Å. The atoms with lines are numbered.", "atoms": ["Al1 0.00 0.00 0.00", "C2 0.08 -1.34 1.40", "Cl3 1.98 -0.08 -1.20", "Al 2.55 1.98 -0.30", "C 2.43 3.30 -1.71", "H 2.50 4.32 -1.31", "H 3.24 3.19 -2.44", "H 1.49 3.24 -2.26", "C 4.03 1.71 0.93", "H 4.22 2.61 1.52", "H 4.95 1.48 0.39", "H 3.84 0.89 1.62", "H 0.01 -2.35 0.98", "H -0.73 -1.22 2.11", "H 1.02 -1.29 1.96", "C -1.45 0.30 -1.25", "H -1.65 -0.59 -1.86", "H -2.38 0.54 -0.73", "H -1.24 1.12 -1.94", "Cl 0.59 2.04 0.92"]}, "run_times": ["the ground state of a molecule in VASP, in PBEsol and then RPBE and then r²SCAN and then HSE06 (20 atoms): 261 s on 16 vCPUs (AMD EPYC).", "a core hole of a molecule in VASP, in PBEsol and then RPBE and then r²SCAN and then HSE06, 3 runs (20 atoms): 285 to 521 s each on 16 vCPUs (AMD EPYC, Intel Xeon)."]}